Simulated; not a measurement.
{"formula": "Sr2MnHfO6", "space_group": "I4/m", "property": "lattice thermal conductivity", "of": {"temperature_K": 300}, "method": {"name": "the phonons' Boltzmann equation with three-phonon, four-phonon and isotope scattering but none by spins, and wave-like tunnelling between branches, on forces from r²SCAN+U", "program": "The DFT code, phono3py 4.13 and FourPhonon 1.3, with our own scripts for the force constants", "known_error": "In our test of r²SCAN near 300 K on 44 crystals that are bonded in three dimensions, it lay typically 13% above single crystals' measured values and 50% above polycrystals', and one in ten was off by a factor of 2. None of those was a metal or a magnet, or held hydrogen."}, "notes": ["The crystal is taken as perfectly ordered, and any mixing of its elements on one kind of site, as in a solid solution, would usually lower the conductivity, and greatly if their masses differ widely.", "The conductivity is a mean over directions, for the perfect lattice as it is at 0 K, whether or not that survives to this temperature.", "The force constants were fitted to the forces in 64 randomly displaced supercells, with Born charges found by perturbation theory with PBEsol+U, on the crystal as relaxed in that, with a U of 3.9 eV on Mn.", "The forces are those of the antiferromagnetic state that was calculated, at 0 K. Heat that the spins carry is left out, and so is their scattering of phonons. That scattering would lower the lattice's part, above all where the spins are disordered. In our test at 300 K, MnF₂, MnO and MnTe, and NiO and Fe₂O₃ with a U, came out at 0.7 to 1.4 times their measured conductivities, but Cr₂O₃ at 3.4 times.", "The strongest bonds set the cubic forces' share, which says little of a loosely held atom.", "The carriers' medians are weighted by the heat that each mode carries, and that of the free path needn't be the product of the other two. These medians follow whichever modes still carry the heat, so more scattering can raise them.", "Branches are counted from the lowest at each wavevector.", "The phonons' mesh has 810 wavevectors, and a listed mode's share of the heat is that of all its equivalent wavevectors together. The modes nearest Γ also stand for the longer waves that the mesh misses, so their shares, and those of the lowest frequencies, depend on the mesh. The four-phonon rates are sampled at random, so the lifetime and share of a mode that is scattered mostly that way can be far off.", "Tunnelling between branches is in the conductivity, and is left out of the shares of the heat and of the medians.", "An element's sites are numbered in the order in which the structure lists them.", "The heat capacity and the diffusivity too are the vibrations' alone.", "Wavevectors q are in the reciprocal axes of the conventional cell.", "The values leave out spin–orbit coupling.", "The remaining notes are on the crystal's structure and ground state.", "In our tests on oxides, the gap in r²SCAN with a U missed measured ones by 0.5 eV on average, and was about as often too wide as too narrow.", "r²SCAN+U can choose the wrong magnetic order, or give one to a crystal that really has none."], "caution": "The crystal's structure or ground state is in some doubt; see the notes after the results.", "structure": {"cell": {"a": 5.566, "c": 7.919}, "sites": [["Sr", "4d", 0, 0.5, 0.25], ["Mn", "2a", 0, 0, 0], ["Hf", "2b", 0, 0, 0.5], ["O", "4e", 0, 0, 0.2404], ["O", "8h", 0.2144, 0.266, 0]], "relaxed_in": "r²SCAN+U (U = 1.7 eV on Mn)", "starting_structure": "a calculated one, made by putting other elements into a structure from the Materials Project or the Crystallography Open Database and relaxing it with the learned potential PET-OMat"}, "values": {"conductivity_W_per_m_K": 4.2, "conductivity_by_axis_W_per_m_K": {"a": 4.1, "b": 4.1, "c": 4.4}, "isotopically_pure_conductivity_W_per_m_K": 4.2, "conductivity_in_100_nm_grains_W_per_m_K": 3.8, "conductivity_by_axis_within_one_100_nm_grain_W_per_m_K": {"a": 3.7, "b": 3.7, "c": 4.0}, "frequency_below_which_heat_is_carried_in_100_nm_grains_cm-1": {"50%": 154, "90%": 394}, "percent_of_heat_by_the_lowest_three_branches_in_100_nm_grains": 34, "lattice_thermal_diffusivity_mm2_per_s": 1.6, "isochoric_heat_capacity_MJ_per_m3_K": 2.69, "heat_carriers": {"median_free_path_nm": 3.1, "median_speed_km_per_s": 2.6, "median_lifetime_ps": 1.4, "percent_of_heat_capacity_that_carries_half_the_heat": 9.2}, "frequency_below_which_heat_is_carried_cm-1": {"50%": 143, "90%": 387}, "percent_of_heat_by_frequency_cm-1": {"0 to 50": 14, "50 to 100": 28, "100 to 150": 10, "150 to 200": 18, "200 to 250": 7, "250 to 300": 4, "300 to 350": 4, "350 to 400": 6, "400 to 450": 4, "over 450": 5}, "percent_of_heat_by_branch": {"1": 13, "2": 16, "3": 9, "4": 7, "5": 2, "6": 2, "7 to 30": 51}, "modes_that_carry_the_most_heat": [{"branch": 3, "at": "q = (1/9, 0, 0)", "equivalent_wavevectors": 4, "frequency_cm-1": 45, "speed_km_per_s": 6.5, "lifetime_ps": 7.7, "percent_of_heat": 2.5}, {"branch": 2, "at": "q = (1/9, 0, 0)", "equivalent_wavevectors": 4, "frequency_cm-1": 29, "speed_km_per_s": 4.1, "lifetime_ps": 19, "percent_of_heat": 2.5}, {"branch": 4, "at": "q = (1/9, 1/9, 0)", "equivalent_wavevectors": 4, "frequency_cm-1": 65, "speed_km_per_s": 6.5, "lifetime_ps": 6.6, "percent_of_heat": 1.9}, {"branch": 3, "at": "q = (0, 0, 1/5)", "equivalent_wavevectors": 2, "frequency_cm-1": 58, "speed_km_per_s": 6.4, "lifetime_ps": 8.3, "percent_of_heat": 1.8}, {"branch": 3, "at": "q = (1/9, 0, 1/5)", "equivalent_wavevectors": 8, "frequency_cm-1": 69, "speed_km_per_s": 6.0, "lifetime_ps": 2.3, "percent_of_heat": 1.3}, {"branch": 2, "at": "q = (1/9, 0, 1/5)", "equivalent_wavevectors": 8, "frequency_cm-1": 41, "speed_km_per_s": 3.6, "lifetime_ps": 6.0, "percent_of_heat": 1.3}, {"branch": 1, "at": "q = (1/9, 0, 1/5)", "equivalent_wavevectors": 8, "frequency_cm-1": 40, "speed_km_per_s": 3.4, "lifetime_ps": 6.5, "percent_of_heat": 1.2}, {"branch": 1, "at": "q = (1/9, 1/9, 1/5)", "equivalent_wavevectors": 8, "frequency_cm-1": 46, "speed_km_per_s": 3.4, "lifetime_ps": 7.1, "percent_of_heat": 1.1}], "heat_capacity_weighted_anharmonic_linewidth_percent_of_frequency": 2.7, "cubic_forces_at_classical_thermal_displacements_percent_of_harmonic": 12, "four_phonon_percent_of_heat_carrying_phonons_scattering": 15, "tunnelling_percent_of_conductivity": 12}, "ground_state": {"method": "r²SCAN+U", "program": "dft", "energy_above_hull_meV_per_atom": 0, "magnetic_order": "antiferromagnetic"}, "notes_on_the_results": {"notes": ["The conductivity would be 19% higher without four-phonon scattering, and 4% lower in the relaxation-time approximation.", "Our own correction for the longest sound waves, which phono3py's mesh samples poorly, gives 6% of the conductivity.", "The grains' walls are taken to scatter every phonon. The conductivity in grains includes 0.49 W/(m K) of tunnelling, which was calculated again with the walls' scattering added to the modes' widths. The values by axis within one grain include tunnelling.", "Tunnelling isn't calculated again for the mean values without four-phonon scattering and with one isotope of each element, but is held at 0.49 W/(m K).", "By the fitted force constants, the lowest optical mode at Γ is 36 cm⁻¹, with 98% of its kinetic energy on O (52% on O1 and 47% on O2); and the lowest mode of the waves that double the cell, at q = (1/2, 1/2, 0), is 54 cm⁻¹, with 77% of its kinetic energy on O (39% on O1 and 38% on O2) and 23% on Sr. Under 40 cm⁻¹ the fit can be off by tens of cm⁻¹, and can hide a weak instability. A mode can be low because its atoms are heavy, so these shares needn't show which atom is held most loosely.", "A separate calculation of its harmonic spectrum, by frozen waves, found no imaginary mode at its own wavevectors.", "The remaining notes are on the crystal's structure and ground state.", "In rougher runs, whose k-points may differ, another magnetic order lies only 0.8 meV per Mn above the one that is given, and has a gap in r²SCAN+U that is about 0.4 eV wider."]}, "run_times": {"this_property": ["Drawing of randomly displaced supercells: 2 s on 4 vCPUs (Intel Xeon).", "r²SCAN+U single point, 68 runs (spin-polarised): from 15 s (60 atoms, 6 k-points) to 57 s (100 atoms, 2×2×2 k-mesh) on 16 vCPUs (AMD EPYC), summing to 35 min.", "PBEsol+U single point, 2 runs (20 atoms, spin-polarised): 13 s (36 k-points) and 21 s (150 k-points) on 4 vCPUs (AMD EPYC).", "PBEsol+U relaxation (20 atoms, 36 k-points, spin-polarised, 4 steps): 10 s on 16 vCPUs (AMD EPYC).", "PBEsol+U single point with band energies, 2 runs (20 atoms, 150 k-points, spin-polarised): 17 s (bands at 54 k-points) and 18 s (bands at 30 k-points) on 16 vCPUs (AMD EPYC).", "PBEsol+U DFPT permittivity and Born charges with their ground state (20 atoms, 64 k-points, further k-points of its own for the field's response, spin-polarised): 55 s on 16 vCPUs (AMD EPYC).", "phono3py and FourPhonon, phonon Boltzmann transport with three-phonon scattering and randomly sampled four-phonon processes, after a fit of force constants to given forces (10 atoms, 810 three-phonon q-points): 3.0 min on 16 vCPUs (AMD EPYC).", "Together these used 11 vCPU-hours."]}}